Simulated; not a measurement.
{"formula": "TmPtAl", "space_group": "Pnma", "property": "orbital make-up of the electronic states", "method": {"name": "r²SCAN, with Löwdin's projections of the states", "program": "our DFT code", "known_error": "In our tests on 61 crystals, our DFT code and VASP agreed within 0.05 eV on a centre and 1 point on a share nine times in ten, but another choice of orbitals often changes a share by 10 to 60% of itself, and typically moves a centre by 0.1 eV, or by 0.3 for an early metal's d and 0.7 for a metal's p."}, "notes": ["Our DFT code projects the states on free atoms' orbitals, made orthogonal by Löwdin's method, and our own script averages over energy, so counts and shares are approximate.", "A shell's centre is the mean energy of the middle 80% of its filled states, over all its element's atoms, and its marks are the means around their 10% and 90% points. Its count includes its share of the bonds, so a formally empty shell has one too.", "Energies are from the Fermi level, and states are counted down to −12 eV, or −17 for Tm 5d and Al 3p. A shell may have gaps between its marks, so its centre is a mean and needn't be a level. Weight in a distant band can pull a mark far out, and the centre too.", "Densities of states are of both spins, and are converged to about 5%, except beside narrow peaks and in dips. Those at the Fermi level are averaged over about 0.1 eV, so beside a steep edge they take in its tail.", "The rest of the states lies in shells that aren't named, such as most elements' outer s, or in no orbital, as between the atoms. Most metals' empty p shells aren't projected on, so their neighbours' counts and shares take in part of that weight.", "The d shell of Tm is wide enough to take in part of the neighbours' states, so its weight in the filled states and at the Fermi level can be too high.", "These states are calculated without spin–orbit coupling, which would split Pt 5d.", "The remaining notes are on the crystal's structure and ground state.", "Tm is calculated as trivalent, with its 4f electrons held in the core, so their moment and levels are left out. Its PAW file is pslibrary's, regenerated with an added f projector that was set by agreement with VASP.", "The ground state's values with spin–orbit coupling are our DFT code's without it, plus the changes that VASP finds in r²SCAN, since our DFT code can't add it with our PAW files that hold 4f electrons in the core."], "caution": "The crystal's structure or ground state is in some doubt; see the notes after the results.", "structure": {"cell": {"a": 6.77, "b": 4.366, "c": 7.681}, "sites": [["Tm", "4c", 0.0292, 0.25, 0.1808], ["Pt", "4c", 0.2688, 0.25, 0.8817], ["Al", "4c", 0.1435, 0.25, 0.5626]], "relaxed_in": "r²SCAN", "starting_structure": "a calculated one from the Materials Project"}, "values": {"filled_shells": {"Tm 5d": {"electrons_per_atom": 2.1, "centre_eV": -3.02, "lower_mark_eV": -6.2, "upper_mark_eV": -0.5}, "Pt 5d": {"electrons_per_atom": 9.0, "centre_eV": -4.14, "lower_mark_eV": -5.2, "upper_mark_eV": -2.9}, "Al 3p": {"electrons_per_atom": 2.3, "centre_eV": -3.32, "lower_mark_eV": -6.6, "upper_mark_eV": -0.6}}, "states_at_the_fermi_level_per_eV_per_atom": 0.39, "mean_states_per_eV_per_atom_in_ranges_from_the_fermi_level": {"−1.5 to 0 eV": 0.45, "−0.3 to 0 eV": 0.35, "0 to 0.3 eV": 0.49, "0 to 1.5 eV": 0.43}, "shares_at_the_fermi_level_percent": {"Tm 5d": 40, "Al 3p": 31, "Pt 5d": 12, "the rest": 17}, "states_at_the_fermi_level_per_eV_per_atom_of_its_element": {"Tm 5d": 0.48, "Pt 5d": 0.14, "Al 3p": 0.37}}, "ground_state": {"method": "r²SCAN", "program": "our DFT code", "energy_above_hull_meV_per_atom": 0, "magnetic_order_without_4f_moments": "none"}, "notes_on_the_results": {"notes": ["Within 1.5 eV of the Fermi level the density of states, per eV and atom and averaged over about 0.1 eV, is highest (0.67) at +0.35 eV. It stays above half of that from −1.53 to +1.18 eV, which reaches beyond those 1.5 eV. Within 1.5 eV of the Fermi level it is lowest (0.22) at +1.45 eV.", "The remaining notes are on the crystal's structure and ground state.", "Learned potentials relaxed some other structures of this formula and put them higher, and DFT didn't calculate them, so one may still be lower."]}, "run_times": {"this_property": ["Our DFT code, r²SCAN single point with density of states (12 atoms, 240 k-points, 1,350-point k-mesh for the density of states): 25 s on 16 vCPUs (AMD EPYC)."]}}